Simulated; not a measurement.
{"formula": "Sc3MgGa12", "space_group": "P4/mmm", "property": "Bader charges", "method": {"name": "r²SCAN, with Bader's analysis of the density", "program": "our DFT code", "known_error": "In our tests on over 100 crystals, our DFT code's and VASP's mean charges of an element differed by 0.01 e in the median, and by about 0.3 e at most, in perchlorates, where our DFT code's match a calculation with all the electrons."}, "notes": ["Sites are numbered by element in the order of the structure's list, and are given only where an element's atoms differ by 0.05 e or more.", "A Bader charge is not an oxidation state: in a salt it's usually smaller, and in an alloy it also counts how the atoms share the space.", "Our own script averages the atoms' charges, and gives any maximum of the density on a bond between two like atoms of a non-metal or metalloid to those atoms.", "Electrons between the atoms, as in an electride, count as an atom's unless the density has a maximum there."], "structure": {"cell": {"a": 4.084, "c": 16.398}, "sites": [["Sc", "1a", 0, 0, 0], ["Sc", "2g", 0, 0, 0.248], ["Mg", "1b", 0, 0, 0.5], ["Ga", "1c", 0.5, 0.5, 0], ["Ga", "1d", 0.5, 0.5, 0.5], ["Ga", "2h", 0.5, 0.5, 0.2473], ["Ga", "4i", 0, 0.5, 0.1242], ["Ga", "4i", 0, 0.5, 0.3751]], "relaxed_in": "r²SCAN", "starting_structure": "a calculated one from the Alexandria database"}, "values": {"mean_charges_e": {"Sc": 1.41, "Mg": 1.6, "Ga": -0.49}, "charges_of_unlike_sites_e": {"Ga1": -0.46, "Ga2": -0.57, "Ga3": -0.48, "Ga4": -0.48, "Ga5": -0.48}, "mean_basin_volumes_Å3": {"Sc": 11.3, "Mg": 5.9, "Ga": 19.5}}, "ground_state": {"method": "r²SCAN", "program": "our DFT code", "energy_above_hull_meV_per_atom": 34, "magnetic_order": "none"}, "run_times": {"this_property": ["Our DFT code, r²SCAN single point with Bader charges (16 atoms, 768 k-points): 25 s on 16 vCPUs (Intel Xeon)."]}}